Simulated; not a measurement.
{"formula": "Sr2BiF8", "space_group": "Immm", "property": "electric field gradients and quadrupole couplings", "method": {"name": "r²SCAN", "program": "dft", "known_error": "In our tests on 74 crystals, 83 quadrupole couplings of various elements lay typically 10% from the measured ones, and within 25% four times in five, though small ones can be far off."}, "notes": ["The gradients are for atoms at rest. Vzz is the tensor's principal value of largest size. A coupling is the size of eQVzz/h, for the isotope's tabulated quadrupole moment Q (Stone, IAEA, INDC(NDS)-0833, 2021, and for Bi arXiv:2503.19488). A site's number counts its element's sites in the structure's order. The gradients are calculated with harder PAW data than usual, which can change the gradients at elements other than Bi by about a tenth.", "Spin–orbit coupling is left out, which can move the gradients at and beside Bi. In our tests it moved some heavy elements' by next to nothing, and Bi's in Bi₂Se₃ by over half."], "caution": "Some of these results are doubtful; see the notes after them.", "values": {"sites": {"Sr": {"Vzz_1e21_V_per_m2": -8.24, "asymmetry": 0.45, "isotope": "87Sr", "quadrupole_coupling_size_MHz": 60.8, "highest_NQR_line_MHz": 9.95}, "Bi": {"Vzz_1e21_V_per_m2": 27.2, "asymmetry": 0.64, "Vzz_axis": "along a", "isotope": "209Bi", "quadrupole_coupling_size_MHz": 278, "highest_NQR_line_MHz": 44.7}, "F1": {"Vzz_1e21_V_per_m2": 10.7, "asymmetry": 0.16}, "F2": {"Vzz_1e21_V_per_m2": 2.16, "asymmetry": 0.61}, "F3": {"Vzz_1e21_V_per_m2": 11.1, "asymmetry": 0.21}}}, "structure": {"cell": {"a": 4.022, "b": 5.24, "c": 14.535}, "sites": [["Sr", "4i", 0, 0, 0.3233], ["Bi", "2a", 0, 0, 0], ["F", "4h", 0, 0.2707, 0.5], ["F", "4j", 0.5, 0, 0.2221], ["F", "8l", 0, 0.2532, 0.117]], "relaxed_in": "r²SCAN", "starting_structure": "a calculated one from the Alexandria database"}, "ground_state": {"method": "r²SCAN", "program": "dft", "energy_above_hull_meV_per_atom": 78, "magnetic_order": "none", "kind_of_order_is_decided_in_this_method": false}, "notes_on_the_results": {"notes": ["By Löwdin's projections, Bi's p orbital along the axis of Vzz holds 0.42 electrons, and the two across it 0.44 each on average. These counts move charge from anions to cations, so they compare only between sites with like neighbours, and to about 0.03 electron. In our tests an imbalance of under 0.2 electron followed the gradient poorly.", "At Sr, F1, F2 and F3, a coarser mesh of k-points may change the gradient by up to a quarter, or by 0.04 × 10²¹ V/m² where it is small.", "The remaining notes are on the crystal's structure and ground state.", "The magnetic order is undecided, since the lowest states are too close to rank with confidence.", "The ground state's Fermi level lies about 0.5 eV above a gap of about 0.9 eV, with 1 electron between them for every 11 atoms, and about 0.4 eV below a gap of about 5.6 eV, with 1 hole between them for every 11 atoms.", "By the formula's charges, its Bi has a partly filled s shell, so in the real crystal those ions may split into two valences and open a gap. In our tests BaBiO₃, SrBiO₃ and BiO₂ were metals with one Bi site, but had gaps in lower forms with two."]}, "run_times": {"this_property": ["r²SCAN single point with electric field gradients (11 atoms, 1,296 k-points, 800 eV cutoff): 36 s on 16 vCPUs (AMD EPYC).", "r²SCAN single point with electric field gradients (11 atoms, 576 k-points, 800 eV cutoff): 44 s on 4 vCPUs (AMD EPYC).", "r²SCAN single point (11 atoms, 576 k-points): 25 s on 4 vCPUs (AMD EPYC).", "Together these used 14 vCPU-minutes."]}}